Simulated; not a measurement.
{"formula": "Mg2Mn3O7", "space_group": "P-1", "property": "refractive index and optical absorption", "method": {"name": "r²SCAN+U by independent particles, moved to HSE06's gap, without excitons, local fields, phonons or spin–orbit coupling", "program": "dft", "known_error": "We have no test on magnets, and in our tests on 54 other crystals with direct gaps over 1.2 eV, it missed the refractive index measured below the gap by 3% on average."}, "notes": ["The onsets share the error of HSE06's gap. In our tests on 44 magnetic insulators of 3d metals, HSE06 missed the measured gap, mostly an edge of absorption, by 0.7 eV on average, and was usually too wide.", "The remaining notes are on the crystal's structure and ground state.", "In our tests on oxides, the gap in r²SCAN with a U missed measured ones by 0.5 eV on average, and was about as often too wide as too narrow.", "r²SCAN+U can choose the wrong magnetic order, or give one to a crystal that really has none."], "caution": "Some of these results are doubtful; see the notes after them.", "values": {"refractive_index_at_long_wavelengths": 2.16, "electronic_permittivity": 4.68, "refractive_index_at_589_nm": 2.36, "refractive_index_at_589_nm_by_polarisation": {"at 35° from b": 2.14, "at 62° from a": 2.35, "at 27° from c": 2.56}, "birefringence_at_long_wavelengths": 0.301, "birefringence_at_589_nm": 0.42, "abbe_number": null, "onset_of_direct_absorption_at_1_per_μm_eV": 2.35, "onset_above_band_gap_eV": 0.16, "onset_of_direct_absorption_at_10_per_μm_eV": 2.51, "direct_absorption_at_589_nm_per_μm": 0, "efficiency_of_an_ideal_solar_cell_0.5_μm_thick_by_direct_absorption_percent": 14.1}, "structure": {"cell": {"a": 6.024, "b": 6.471, "c": 7.727, "alpha": 114.34, "beta": 98.19, "gamma": 104.45}, "sites": [["Mg", "2i", 0.1606, 0.1617, 0.4363], ["Mg", "2i", 0.3215, 0.1939, 0.0334], ["Mn", "2i", 0.0792, 0.5831, 0.7264], ["Mn", "2i", 0.2238, 0.7142, 0.1433], ["Mn", "2i", 0.3588, 0.86, 0.5786], ["O", "2i", 0.0837, 0.7969, 0.3769], ["O", "2i", 0.0994, 0.3754, 0.0888], ["O", "2i", 0.168, 0.9243, 0.7561], ["O", "2i", 0.2299, 0.5241, 0.5181], ["O", "2i", 0.3498, 0.6372, 0.9328], ["O", "2i", 0.352, 0.0658, 0.2319], ["O", "2i", 0.463, 0.1818, 0.6137]], "relaxed_in": "r²SCAN+U (U = 1.7 eV on Mn)", "starting_structure": "a calculated one from the Materials Project"}, "ground_state": {"method": "r²SCAN+U", "program": "dft", "energy_above_hull_meV_per_atom": 51, "magnetic_order": "antiferromagnetic"}, "notes_on_the_results": {"notes": ["Every transition is moved up by 1.20 eV, which makes the least direct gap 2.35 eV, as in HSE06. The band gap in HSE06 is 2.19 eV, and without phonons nothing is absorbed between the two.", "The transition across r²SCAN+U's least direct gap is weak: its Kane energy 2|p|²/m is 0.07 eV, as a mean over polarisations. The first transition at that point whose mean Kane energy is 1 eV or more lies 2.75 eV higher.", "The polarisations' onsets lie close together: their spread, from where one reaches 1 per μm to where all do, is 0.06 eV.", "Up to 9 eV, the mean ε₂, smoothed by 0.1 eV, has peaks of 2.0 at 2.9 eV, 5.1 at 5.1 eV, 5.4 at 6.4 eV and 4.6 at 7.8 eV.", "The mean index rises by 0.1690 from 656 to 486 nm, for an Abbe number of 8.0, which doesn't count, since the crystal absorbs at or near those wavelengths.", "Sunlight (AM1.5G) offers 10.9 mA/cm² above the band gap of 2.19 eV, of which a film 500 nm thick on a mirror, with no reflection at its front, absorbs 8.1 by direct transitions. With only the radiative loss of a perfect absorber with that gap, a film's efficiency would be 14.1%. That is as uncertain as the absorption near the edge.", "The shift exceeds the gap that it corrects, so the strength of the absorption near the edge is uncertain. Where that absorption is strong, the index is uncertain too, even at long wavelengths. In a magnet one shift for all transitions is crude, and those within an ion's own shell, which colour many such crystals, are missing."]}, "run_times": {"this_property": ["HSE06 single point with band energies (48 atoms, 16 k-points, bands at 4 k-points, spin-polarised): 1.7 min on 32 vCPUs (AMD EPYC).", "r²SCAN+U single point with independent-particle optics (48 atoms, 96 k-points, 395 bands, k·p interpolation between the k-points, spin-polarised): 6.9 min on 16 vCPUs (AMD EPYC).", "r²SCAN+U single point with independent-particle optics (48 atoms, 96 k-points, 1 k-point for the optics, 118 empty bands, spin-polarised): 4.6 min on 16 vCPUs (AMD EPYC).", "Together these used 4.0 vCPU-hours."]}}